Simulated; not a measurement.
{"formula": "CsHf2Br9", "space_group": "P2/c", "property": "electronic permittivity and Born charges", "method": {"name": "HSE06 perturbation theory, with the ions held, on the structure from r²SCAN+rVV10", "program": "dft", "known_error": "In our tests of HSE06 on 19 crystals without moments, the electronic permittivity was typically 2% from the measured one, and at worst 35% too low."}, "notes": ["The indices and the reflectance, at normal incidence, hold well below the gap and above the vibrations, and the polarisability is by Clausius and Mossotti's relation. A single permittivity is a mean over directions, and the single index and the reflectance follow from the mean electronic permittivity. The principal indices are listed lowest first, and the birefringence is their spread.", "Tensors have x along a and y in the plane of a and b, and a Born tensor is that of the atom at its site's listed position, with a row for each direction of the field. An element's sites are numbered in the structure's order.", "The structure's stability wasn't tested in HSE06.", "The values leave out spin–orbit coupling.", "The remaining notes are on the crystal's structure and ground state.", "The gap of a halide in r²SCAN+rVV10 is typically 25 to 35% too narrow, by our tests."], "structure": {"cell": {"a": 9.946, "b": 6.662, "c": 12.976, "beta": 112.69}, "sites": [["Cs", "2e", 0, 0.0915, 0.25], ["Hf", "4g", 0.3244, 0.2477, 0.6314], ["Br", "2f", 0.5, 0.4505, 0.25], ["Br", "4g", 0.1058, 0.4015, 0.6535], ["Br", "4g", 0.2039, 0.0823, 0.0536], ["Br", "4g", 0.2961, 0.4075, 0.4506], ["Br", "4g", 0.4112, 0.0909, 0.8439]], "relaxed_in": "r²SCAN+rVV10", "starting_structure": "a calculated one from the Materials Project"}, "values": {"electronic_permittivity": 3.45, "refractive_index": 1.86, "principal_refractive_indices": [1.839, 1.847, 1.885], "birefringence": 0.046, "reflectance_below_the_gap": 0.09, "electronic_polarisability_Å3_per_formula_unit": 42.5, "electronic_permittivity_tensor": [[3.46, 0, 0.07], [0, 3.38, 0], [0.07, 0, 3.5]], "born_charges_e": [{"site": "Cs", "mean": 1.45, "tensor": [[1.56, 0, -0.05], [0, 1.28, 0], [0.1, 0, 1.5]]}, {"site": "Hf", "mean": 4.06, "tensor": [[4.14, 0.04, 0.31], [0.05, 3.82, -0.02], [0.22, 0.01, 4.22]]}, {"site": "Br1", "mean": -1.06, "tensor": [[-0.84, 0, -0.57], [0, -1.29, 0], [-0.54, 0, -1.05]]}, {"site": "Br2", "mean": -1.08, "tensor": [[-1.93, 0.63, 0.22], [0.58, -0.86, -0.11], [0.09, -0.07, -0.46]]}, {"site": "Br3", "mean": -1.04, "tensor": [[-0.71, 0.52, -0.21], [0.49, -1.59, 0.49], [-0.21, 0.53, -0.84]]}, {"site": "Br4", "mean": -1.02, "tensor": [[-0.5, -0.17, 0.25], [-0.19, -0.72, 0.59], [0.28, 0.53, -1.83]]}, {"site": "Br5", "mean": -1.11, "tensor": [[-1.36, -0.36, -0.25], [-0.37, -0.64, 0.24], [-0.16, 0.28, -1.32]]}]}, "ground_state": {"method": "r²SCAN+rVV10", "program": "dft", "energy_above_hull_meV_per_atom": 0, "magnetic_order": "none"}, "run_times": {"this_property": ["HSE06 single point (24 atoms, 9 k-points): 35 s on 16 vCPUs (AMD EPYC).", "HSE06 DFPT permittivity and Born charges with their ground state (24 atoms, 9 k-points, further k-points of its own for the field's response): 2.5 min on 32 vCPUs (AMD EPYC).", "Together these used 90 vCPU-minutes."]}}